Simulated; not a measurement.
{"formula": "SrMn2Pt3", "space_group": "P6/mmm", "property": "magnetic moments under pressure", "method": {"name": "r²SCAN, from cells of slightly less and more volume with the shape and atoms relaxed, at 0 K", "program": "dft", "known_error": "In our tests of r²SCAN on three strongly magnetic metals, the net moment's fall with pressure was within 12% of the measured one in two of them, but three times too small in YFe₂, and in 29 crystals whose d ln m/d ln V was 1 or more, another meta-GGA found no magnetic order in half, and typically differed by a factor of two in the rest."}, "notes": ["r²SCAN can give V, Cr or Mn moments that are too large, or that the real metal lacks, and may then make it far too soft. In one test, on ten metals in which a third or more of the atoms were of those elements and had at least 1 μB, three bulk moduli were 24 to 43% below the measured ones, and the rest within 18%.", "The values leave out spin–orbit coupling.", "The remaining notes are on the crystal's structure and ground state.", "r²SCAN can give a metal moments that are too large, or that the real one lacks, and can choose the wrong order.", "r²SCAN's large moments on Mn made several metals' volumes over 5% too large in our tests."], "values": {"log_moment_slope_with_log_volume": 0.37, "hydrostatic_bulk_modulus_GPa": 119}, "structure": {"cell": {"a": 5.627, "c": 4.109}, "sites": [["Sr", "1a", 0, 0, 0], ["Mn", "2c", "1/3", "2/3", 0], ["Pt", "3g", 0.5, 0, 0.5]], "relaxed_in": "r²SCAN", "starting_structure": "a calculated one from the Alexandria database"}, "ground_state": {"method": "r²SCAN", "program": "dft", "energy_above_hull_meV_per_atom": 75, "magnetic_order": "antiferromagnetic"}, "notes_on_the_results": {"notes": ["With 2% less and more volume (steps of 0.02 in ln V), and the shape and atoms relaxed, in the same magnetic order, the pressure changes by +2.49 and −2.26 GPa, which is a bulk modulus of 119 GPa. Each 1% of volume changes a by 0.40% and c by 0.19%.", "The integral of the spin density's size, which is 1.49 μB per atom, changes by −0.76% when squeezed and by +0.73% when stretched, so d ln m/d ln V is 0.37."]}, "run_times": {"this_property": ["r²SCAN relaxation in a fixed cell, 5 runs (6 atoms, 972 k-points, spin-polarised, 1 step): 12 to 33 s each on 16 vCPUs (Intel Xeon), summing to 86 s."]}}